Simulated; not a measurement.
{"formula": "TlSn2(PO4)3", "space_group": "R-3c", "property": "elastic stiffness", "method": {"name": "r²SCAN, from the stresses under strains of about 1% with the atoms relaxed, at 0 K", "program": "dft", "known_error": "In our tests of r²SCAN on semiconductors and insulators without moments, the bulk modulus was typically 6% from the measured one (167 crystals), and the shear modulus 4%, mostly too high (57)."}, "notes": ["The constants are the independent ones, in Voigt's notation, with x along a and y in the plane of a and b.", "The first three moduli are a polycrystal's, as Hill's means of Reuss's and Voigt's bounds, and they give the sound speeds and the Debye temperature. The hydrostatic bulk modulus is a single crystal's, in the limit of zero pressure. The minimum conductivity is Cahill's estimate of what vibrations alone would carry in the same solid fully disordered, at high temperature, and isn't the crystal's.", "An elastically stable crystal can still have unstable vibrations.", "The values leave out spin–orbit coupling.", "The remaining notes are on the crystal's structure and ground state.", "The gap in r²SCAN is typically 20 to 30% too narrow, by our tests."], "caution": "The crystal's structure or ground state is in some doubt; see the notes after the results.", "structure": {"cell": {"a": 8.493, "c": 24.133}, "sites": [["Tl", "6b", 0, 0, 0], ["Sn", "12c", 0, 0, 0.1532], ["P", "18e", 0.2863, 0, 0.25], ["O", "36f", 0.0257, 0.1972, 0.8999], ["O", "36f", 0.0664, 0.2215, 0.2005]], "relaxed_in": "r²SCAN", "starting_structure": "a calculated one from the Materials Cloud three-dimensional crystals database, as copied in the data set Massive Atomic Diversity"}, "values": {"bulk_modulus_GPa": 131, "shear_modulus_GPa": 53.7, "young_modulus_GPa": 142, "poisson_ratio": 0.32, "elastically_stable": true, "elastic_constants_GPa": {"C11": 180, "C12": 84.8, "C13": 111, "C33": 218, "C44": 71.1, "C14": -12.7}, "density_g_per_cm3": 4.8, "hydrostatic_bulk_modulus_GPa": 129, "bulk_modulus_bounds_GPa": [129, 132], "shear_modulus_bounds_GPa": [51.3, 56.1], "universal_anisotropy_index": 0.5, "bulk_over_shear_modulus": 2.43, "young_moduli_along_x_y_z_GPa": [114, 114, 125], "linear_compressibilities_along_x_y_z_per_TPa": [3.22, 3.22, 1.31], "longitudinal_sound_speed_km_per_s": 6.49, "transverse_sound_speed_km_per_s": 3.34, "mean_sound_speed_km_per_s": 3.74, "debye_temperature_K": 463, "minimum_lattice_thermal_conductivity_W_per_m_K": 1.3}, "ground_state": {"method": "r²SCAN", "program": "dft", "energy_above_hull_meV_per_atom": 6, "magnetic_order": "none"}, "notes_on_the_results": {"notes": ["The remaining notes are on the crystal's structure and ground state.", "The crystal lies 6 meV per atom above another structure of this formula, one built by analogy with a form of RbSn₂P₃O₁₂, in space group R-3."]}, "run_times": {"this_property": ["r²SCAN relaxation in a fixed cell for the elastic constants, 5 runs (36 atoms, 50 k-points): from 10 s (1 step) to 47 s (7 steps) on 16 vCPUs (AMD EPYC), summing to 2.5 min."]}}